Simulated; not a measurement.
{"formula": "Ca2Ir3ZnAl4", "space_group": "P-4m2", "property": "plasma frequency and Fermi velocity", "method": {"name": "r²SCAN", "program": "The DFT code and BoltzTraP2 26.3.1", "known_error": "In our tests on 28 metals, its plasma frequencies missed the measured ones by 13% in the median and were mostly too high, most of all in the magnets Fe and FeSn, at 1.7 and 2.6 times the measured."}, "notes": ["BoltzTraP2 interpolated the bands from 276 irreducible k-points. The sums over the Fermi surface are at 300 K, without spin–orbit coupling. The plasma frequency is Drude's, unscreened. All electrons are taken to have one mean free path λ, which isn't calculated. Correlations that make electrons heavier are left out."], "values": {"plasma_frequency_eV": 4.25, "rms_fermi_velocity_1e5_m_per_s": 5.34, "resistivity_times_mean_free_path_1e-16_ohm_m2": 15.1, "lowest_plasma_frequency_eV": 3.29, "highest_plasma_frequency_eV": 4.65, "resistivity_times_mean_free_path_along_best_axis_1e-16_ohm_m2": 12.7, "resistivity_times_mean_free_path_along_worst_axis_1e-16_ohm_m2": 24.4}, "structure": {"cell": {"a": 4.116, "c": 10.724}, "sites": [["Ca", "2g", 0, 0.5, 0.2559], ["Ir", "1a", 0, 0, 0], ["Ir", "2g", 0, 0.5, 0.6337], ["Zn", "1b", 0.5, 0.5, 0], ["Al", "1c", 0.5, 0.5, 0.5], ["Al", "1d", 0, 0, 0.5], ["Al", "2g", 0, 0.5, 0.8664]], "relaxed_in": "r²SCAN", "starting_structure": "a calculated one from the Alexandria database"}, "ground_state": {"method": "r²SCAN", "program": "dft", "energy_above_hull_meV_per_atom": 96, "magnetic_order": "none"}, "notes_on_the_results": {"notes": ["The plasma frequency is 4.65 eV in the ab plane and 3.29 along c, with a root mean square of 4.25. On their own k-mesh, these sums have 0.44 states per eV and atom at the Fermi level.", "The resistivity times λ is 12.7 × 10⁻¹⁶ Ω m² in the ab plane and 24.4 along c, with a harmonic mean of 15.1."]}, "run_times": {"this_property": ["r²SCAN single point with band energies (10 atoms, 256 k-points, bands at 50 k-points): 27 s on 4 vCPUs (Intel Xeon).", "r²SCAN single point with band energies, 4 runs (10 atoms, 256 k-points): from 8 s (bands at 276 k-points) to 28 s (bands at 320 k-points) on 16 vCPUs, summing to 74 s.", "BoltzTraP2, band interpolation and Boltzmann transport, 3 runs (10 atoms, 10 bands): from 4 s (50 irreducible k-points) to 5 s (276 irreducible k-points) on 4 vCPUs (AMD EPYC), summing to 14 s.", "Together these used 22 vCPU-minutes."]}}